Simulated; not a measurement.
{"formula": "HfFeRhGa", "space_group": "F-43m", "property": "a calculation that gave no result", "of": {"calculation": "a metal's optical spectrum", "settings": {"wavelength": 633, "thickness": 10, "windows": true}}, "method": {"name": "a metal's optical spectrum, for the crystal as relaxed in r²SCAN", "program": "dft"}, "notes": ["The remaining notes are on the crystal's structure and ground state.", "r²SCAN puts the magnetic metals Cr, Fe and Co too low in energy beside many of their compounds, so one that has been made can seem unstable, most of all where that element is among its competing phases.", "r²SCAN can give a metal moments that are too large, or that the real one lacks, and can choose the wrong order."], "structure": {"cell": {"a": 6.139}, "sites": [["Hf", "4a", 0, 0, 0], ["Fe", "4c", 0.25, 0.25, 0.25], ["Rh", "4d", 0.75, 0.75, 0.75], ["Ga", "4b", 0.5, 0.5, 0.5]], "relaxed_in": "r²SCAN", "starting_structure": "a calculated one from the Open Quantum Materials Database"}, "ground_state": {"method": "r²SCAN", "program": "dft", "energy_above_hull_meV_per_atom": 107, "magnetic_order": "antiferromagnetic"}, "notes_on_the_results": {"notes": ["The electrons settled in another state when the spectrum was calculated."]}, "run_times": {"this_calculation": ["r²SCAN single point with independent-particle optics (8 atoms, 864 k-points, 66 empty bands, spin-polarised): 72 min on 16 vCPUs (AMD EPYC)."]}}